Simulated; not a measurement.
{"material": "amorphous Al₀.₆La₀.₄O₁.₅ on monolayer MoS₂", "family": "amorphous insulators on monolayer channels", "design": {"channel": "MoS2", "host": "Al", "guest": "La", "share": 0.4, "nitrogen": 0}, "what": "one periodic stack of amorphous Al₀.₆La₀.₄O₁.₅ and monolayer MoS₂, with two interfaces", "formula": "Al29La19Mo12H8O76S24", "method": "A stack is periodic, with one perfect trigonal prismatic sheet of 12 formula units between the two faces of a film of the insulator. The film was melted and quenched alone by the learned potential PET-MAD, with every mass set to 25 u, and four hydrogens on each face, which extra anions balance (two H₂O in an oxide). Restraints kept it within 21 Å, the anions apart, and each hydrogen on an anion near its face. That potential, with D3's dispersion, laid the sheet on the film and set the stack's height. Then r²SCAN+rVV10 relaxed its atoms for up to about eight steps at Γ, and r²SCAN at one other k-point lined up the sheet and the film's middle by the potentials at their atoms. The insulator's edges are medians over 6 cells of the glass alone, which PET-MAD quenched and r²SCAN relaxed. They are from PBE0 with 1/ε∞ of exact exchange, in one snapshot of PET-MAD's zero-point and 300 K vibrations. The sheet is cut from the 2H crystal, as r²SCAN+rVV10 relaxes that. Its edges are the free sheet's in HSE06, each moved as spin–orbit coupling moves r²SCAN's. The code is our DFT code, but for the crystal, the spin–orbit shifts and the glass's ε∞, which are VASP's.", "check_against_measurements": {"summary": "This method failed its check, against 20 barriers for holes by photoemission on MoS₂ and WS₂ of one or more layers. A change of insulator was 1.31 eV off (root mean square), where 0.5 was allowed and predicting no change gives 1.28. The values were 1.0 eV off, and the worst, one each of TiO₂ and ZnO, 2.5 eV. Three changes of channel on silica were 0.95 eV off, against 0.57. Six conduction edges by internal photoemission were from 0.4 eV too low to 1.4 eV too high. These figures are from before hydrogen was tethered to the anions in the melt. The channel's gap, which the barrier for electrons subtracts, is unchecked, as are the density, the permittivity and the bonds.", "properties": {}}, "caveats": ["The barriers rest on the dipoles of the film's faces, which the potential and the assumed amount of hydrogen set, and the standard errors leave that out. The potential feels no long-range field, and nothing keeps a film unpolarised. So a stack's barriers are for the film's middle, between faces whose own can differ by 2 eV. An insulator that is grown on a sheet may meet it quite differently, and its screening of the sheet's gap isn't included.", "A stack has a gap if r²SCAN gives it over 0.3 eV at its one k-point. The others are averaged in, and the mean is unsound if they are the majority.", "By our own rule, a cell is partly crystallised if its cations' strongest Bragg peak is over half a perfect crystal's. Glassy ones have 0.15 to 0.4 of it, and some lie between.", "The hybrid's gaps of these glasses can miss those of real films by about 2 eV either way. Silica's is 9.9 eV against a measured 8.9 (Afanas'ev and Stesmans, 2000).", "The quick quench leaves defects in some films, such as molecules of water, or silicon with under four anions."], "against_photoemission": "This very pair wasn't compared. In the check's Al₂O₃ on monolayer MoS₂, the insulator's conduction edge over the channel's valence edge is 0.31 eV above one group's measured value, and the barrier for holes is 0.61 eV below one group's measured value. In the check's Al₂O₃ on multilayer MoS₂, the barrier for holes is within 0.1 eV of the median of 2 series of measurements (whose values span 0.0 eV). In the check's Al₀.₇₁Hf₀.₂₉O₁.₆₅ on multilayer MoS₂, the barrier for holes is 0.25 eV below one group's measured value. This design may miss by another amount.", "this_stack": {"electron_barrier_ev": 3.208, "hole_barrier_ev": 1.028, "r2scan_gap_at_one_k_point_ev": 1.445}, "mean_of_all_stacks": {"electron_barrier_ev": 3.231, "hole_barrier_ev": 1.006, "percent_with_a_gap": 100.0}, "partly_crystallised": false, "strongest_bragg_peak_of_the_cations": 0.16, "closest_pair_across_without_hydrogen": {"atoms": "S–O", "angstrom": 2.99}, "hydrogens_on_no_anion": 0, "oxygens_with_two_or_more_hydrogens": 0, "quench_ps": 15.0, "structure_from_learned_potential": {"lattice_angstrom": [[11.0, 0.0, 0.0], [-5.5, 9.526, 0.0], [0.0, 0.0, 26.715]], "sites_fractional": [["Mo", 0.1423, 0.6581, 0.0531], ["S", 0.8104, 0.3264, 0.9951], ["S", 0.8104, 0.3255, 0.1117], ["Mo", 0.3055, 0.9894, 0.0526], ["S", 0.9768, 0.6586, 0.9949], ["S", 0.9778, 0.6595, 0.112], ["Mo", 0.1419, 0.1581, 0.0527], ["S", 0.8093, 0.8257, 0.9954], ["S", 0.8099, 0.8267, 0.1117], ["Mo", 0.3096, 0.4928, 0.0529], ["S", 0.9755, 0.1589, 0.9951], ["S", 0.9767, 0.1595, 0.1113], ["Mo", 0.476, 0.8253, 0.0532], ["S", 0.1428, 0.4919, 0.995], ["S", 0.1435, 0.4926, 0.1116], ["Mo", 0.4749, 0.3256, 0.0527], ["S", 0.1412, 0.9913, 0.9944], ["S", 0.1426, 0.9932, 0.1112], ["Mo", 0.6433, 0.6609, 0.0537], ["S", 0.309, 0.3258, 0.9945], ["S", 0.3083, 0.3257, 0.1103], ["Mo", 0.8099, 0.9924, 0.0535], ["S", 0.4772, 0.6591, 0.9951], ["S", 0.4756, 0.659, 0.1115], ["Mo", 0.6441, 0.159, 0.0532], ["S", 0.3086, 0.824, 0.9948], ["S", 0.3074, 0.8249, 0.1109], ["Mo", 0.8123, 0.4929, 0.0536], ["S", 0.4753, 0.1563, 0.9957], ["S", 0.4727, 0.1571, 0.1093], ["Mo", 0.9764, 0.8255, 0.0534], ["S", 0.6459, 0.4952, 0.996], ["S", 0.643, 0.4922, 0.1111], ["Mo", 0.9766, 0.3256, 0.0533], ["S", 0.6436, 0.9924, 0.995], ["S", 0.6431, 0.9931, 0.1115], ["La", 0.5258, 0.6832, 0.3329], ["La", 0.7411, 0.1574, 0.4162], ["O", 0.4815, 0.188, 0.5304], ["Al", 0.413, 0.7357, 0.5843], ["La", 0.8408, 0.8392, 0.6388], ["O", 0.9363, 0.9417, 0.3359], ["La", 0.076, 0.5478, 0.4359], ["La", 0.3343, 0.1881, 0.6904], ["O", 0.2839, 0.586, 0.5532], ["Al", 0.6215, 0.9556, 0.5091], ["O", 0.9909, 0.988, 0.5775], ["Al", 0.6917, 0.4523, 0.8666], ["La", 0.323, 0.8533, 0.7566], ["Al", 0.3188, 0.5259, 0.498], ["O", 0.9673, 0.957, 0.8134], ["Al", 0.2274, 0.8419, 0.6308], ["O", 0.1945, 0.9913, 0.3897], ["O", 0.6969, 0.8129, 0.7773], ["O", 0.7921, 0.0238, 0.6533], ["O", 0.4831, 0.5225, 0.5069], ["O", 0.8722, 0.3965, 0.382], ["O", 0.4647, 0.2526, 0.2989], ["O", 0.6682, 0.8185, 0.4984], ["Al", 0.7429, 0.8152, 0.4378], ["Al", 0.8878, 0.348, 0.3182], ["O", 0.1664, 0.6595, 0.825], ["O", 0.8309, 0.164, 0.3299], ["O", 0.7991, 0.5352, 0.695], ["O", 0.1615, 0.4023, 0.7624], ["O", 0.1754, 0.3792, 0.4709], ["O", 0.6553, 0.8949, 0.2965], ["Al", 0.9782, 0.5738, 0.8216], ["O", 0.9301, 0.5383, 0.5041], ["O", 0.5546, 0.9401, 0.7211], ["O", 0.3431, 0.908, 0.3071], ["La", 0.7077, 0.4103, 0.5377], ["O", 0.913, 0.4171, 0.7856], ["O", 0.6153, 0.5536, 0.3031], ["La", 0.6009, 0.064, 0.643], ["Al", 0.9279, 0.1466, 0.6942], ["O", 0.1685, 0.0474, 0.272], ["O", 0.6148, 0.3896, 0.4526], ["O", 0.7484, 0.358, 0.2904], ["O", 0.5388, 0.3138, 0.8958], ["Al", 0.0308, 0.8871, 0.7702], ["Al", 0.6218, 0.6715, 0.5388], ["O", 0.1986, 0.7756, 0.4819], ["Al", 0.5721, 0.7922, 0.7328], ["O", 0.7294, 0.3164, 0.6131], ["Al", 0.1898, 0.4431, 0.3126], ["O", 0.3689, 0.6588, 0.4545], ["O", 0.4644, 0.0641, 0.8043], ["O", 0.5624, 0.1634, 0.381], ["O", 0.9211, 0.7843, 0.237], ["O", 0.6287, 0.3684, 0.8072], ["O", 0.0424, 0.7286, 0.6342], ["La", 0.0347, 0.7942, 0.5245], ["O", 0.3554, 0.3268, 0.2282], ["O", 0.536, 0.6721, 0.5952], ["O", 0.7495, 0.0476, 0.8415], ["O", 0.2592, 0.7654, 0.3911], ["O", 0.3813, 0.3629, 0.4139], ["O", 0.4052, 0.667, 0.7537], ["O", 0.8687, 0.5236, 0.8733], ["O", 0.3108, 0.7392, 0.6324], ["O", 0.0683, 0.7739, 0.3166], ["La", 0.3974, 0.1435, 0.4458], ["Al", 0.103, 0.1466, 0.6107], ["O", 0.1705, 0.4551, 0.3776], ["O", 0.7822, 0.1102, 0.4994], ["O", 0.5474, 0.4261, 0.6432], ["Al", 0.8273, 0.9784, 0.7996], ["O", 0.5354, 0.9076, 0.5665], ["La", 0.6091, 0.4182, 0.2351], ["La", 0.3873, 0.208, 0.8198], ["Al", 0.2189, 0.8703, 0.3541], ["O", 0.248, 0.9243, 0.5736], ["Al", 0.207, 0.3267, 0.4003], ["Al", 0.3497, 0.8055, 0.4488], ["O", 0.4182, 0.3925, 0.754], ["O", 0.231, 0.3083, 0.3237], ["O", 0.0443, 0.4408, 0.2855], ["O", 0.6375, 0.6423, 0.4147], ["Al", 0.9767, 0.6689, 0.6983], ["La", 0.2132, 0.7198, 0.2562], ["O", 0.9244, 0.8791, 0.4458], ["O", 0.613, 0.6896, 0.6896], ["La", 0.6487, 0.4082, 0.359], ["La", 0.0209, 0.145, 0.5038], ["Al", 0.2928, 0.2186, 0.2843], ["La", 0.6829, 0.5871, 0.7634], ["La", 0.5579, 0.0751, 0.2848], ["O", 0.3228, 0.4788, 0.6692], ["La", 0.1217, 0.4806, 0.6253], ["O", 0.9608, 0.3205, 0.6869], ["Al", 0.5283, 0.4862, 0.4473], ["O", 0.5851, 0.2321, 0.7005], ["O", 0.0931, 0.6017, 0.7101], ["Al", 0.6771, 0.3849, 0.6627], ["La", 0.6988, 0.1926, 0.7785], ["Al", 0.8031, 0.9905, 0.3331], ["O", 0.9536, 0.8241, 0.709], ["O", 0.0723, 0.1272, 0.6752], ["O", 0.0668, 0.155, 0.4125], ["O", 0.0848, 0.2778, 0.5811], ["O", 0.8597, 0.106, 0.7542], ["O", 0.2761, 0.1777, 0.6066], ["O", 0.5089, 0.9612, 0.4619], ["O", 0.3293, 0.9712, 0.6752], ["Al", 0.0334, 0.9874, 0.3953], ["Al", 0.0219, 0.891, 0.2873], ["Al", 0.3263, 0.486, 0.7383], ["O", 0.3231, 0.6028, 0.2878], ["O", 0.425, 0.886, 0.2198], ["O", 0.7301, 0.9321, 0.3954], ["Al", 0.4975, 0.5529, 0.648], ["O", 0.6016, 0.2068, 0.2111], ["Al", 0.0342, 0.4347, 0.7403], ["O", 0.2047, 0.0803, 0.5028], ["O", 0.6569, 0.5923, 0.855], ["O", 0.9719, 0.7016, 0.7814], ["O", 0.2142, 0.0078, 0.7643], ["Al", 0.3122, 0.0991, 0.5557], ["O", 0.7666, 0.6596, 0.5557], ["H", 0.4716, 0.8744, 0.1913], ["H", 0.5407, 0.1471, 0.1849], ["H", 0.911, 0.826, 0.2075], ["H", 0.2962, 0.319, 0.2005], ["H", 0.5213, 0.303, 0.9312], ["H", 0.2055, 0.5996, 0.8308], ["H", 0.7018, 0.0033, 0.8718], ["H", 0.7059, 0.6799, 0.8723]]}, "structure_after_r2scan": {"lattice_angstrom": [[11.0, 0.0, 0.0], [-5.5, 9.526, 0.0], [0.0, 0.0, 26.715]], "sites_fractional": [["Mo", 0.0728, 0.6548, 0.0524], ["S", 0.7402, 0.322, 0.9938], ["S", 0.742, 0.3228, 0.1107], ["Mo", 0.2382, 0.9872, 0.0534], ["S", 0.9067, 0.6556, 0.994], ["S", 0.9068, 0.6546, 0.1113], ["Mo", 0.0727, 0.1546, 0.0526], ["S", 0.7393, 0.8212, 0.9945], ["S", 0.7405, 0.8234, 0.1116], ["Mo", 0.2401, 0.4891, 0.0527], ["S", 0.9069, 0.1549, 0.9938], ["S", 0.9066, 0.1558, 0.1109], ["Mo", 0.4064, 0.8223, 0.053], ["S", 0.074, 0.4891, 0.9937], ["S", 0.0729, 0.4884, 0.111], ["Mo", 0.4057, 0.3211, 0.0533], ["S", 0.0725, 0.9873, 0.9945], ["S", 0.0719, 0.9882, 0.1117], ["Mo", 0.573, 0.6566, 0.0536], ["S", 0.2403, 0.3218, 0.9943], ["S", 0.2384, 0.3214, 0.111], ["Mo", 0.7405, 0.9892, 0.0525], ["S", 0.4073, 0.6563, 0.9946], ["S", 0.4056, 0.6557, 0.1117], ["Mo", 0.5737, 0.156, 0.0527], ["S", 0.2398, 0.8221, 0.9944], ["S", 0.2386, 0.8203, 0.1116], ["Mo", 0.7411, 0.4887, 0.0525], ["S", 0.404, 0.1527, 0.9952], ["S", 0.4055, 0.1543, 0.1113], ["Mo", 0.906, 0.8213, 0.0531], ["S", 0.573, 0.4906, 0.9956], ["S", 0.574, 0.4885, 0.1116], ["Mo", 0.9071, 0.3222, 0.0521], ["S", 0.5731, 0.9889, 0.9942], ["S", 0.5746, 0.9898, 0.1107], ["La", 0.553, 0.6859, 0.3318], ["La", 0.7601, 0.1569, 0.4146], ["O", 0.5014, 0.1933, 0.5293], ["Al", 0.4389, 0.7385, 0.5842], ["La", 0.8626, 0.851, 0.6416], ["O", 0.9582, 0.9452, 0.3353], ["La", 0.0941, 0.5501, 0.4352], ["La", 0.3568, 0.1911, 0.6911], ["O", 0.3102, 0.5888, 0.5532], ["Al", 0.6419, 0.9558, 0.5077], ["O", 0.0118, 0.9911, 0.5792], ["Al", 0.6995, 0.4454, 0.8684], ["La", 0.3431, 0.8502, 0.7575], ["Al", 0.3411, 0.5273, 0.4975], ["O", 0.0044, 0.9843, 0.8119], ["Al", 0.2548, 0.8464, 0.6295], ["O", 0.2145, 0.9947, 0.3886], ["O", 0.7348, 0.8222, 0.7758], ["O", 0.8165, 0.0338, 0.6545], ["O", 0.5065, 0.5249, 0.5061], ["O", 0.8909, 0.3987, 0.3791], ["O", 0.4837, 0.2533, 0.2966], ["O", 0.6881, 0.8182, 0.4974], ["Al", 0.7628, 0.8151, 0.4368], ["Al", 0.9077, 0.3473, 0.3162], ["O", 0.1728, 0.6589, 0.828], ["O", 0.85, 0.1641, 0.3282], ["O", 0.8239, 0.5364, 0.6918], ["O", 0.1801, 0.4218, 0.7652], ["O", 0.1974, 0.3796, 0.4709], ["O", 0.6769, 0.8978, 0.294], ["Al", 0.9843, 0.5733, 0.8274], ["O", 0.9513, 0.5375, 0.5037], ["O", 0.5755, 0.9375, 0.7224], ["O", 0.366, 0.9128, 0.3071], ["La", 0.7291, 0.4117, 0.5371], ["O", 0.9255, 0.429, 0.7849], ["O", 0.6356, 0.5509, 0.3003], ["La", 0.6172, 0.0615, 0.6441], ["Al", 0.9523, 0.1603, 0.6948], ["O", 0.186, 0.0505, 0.2686], ["O", 0.6363, 0.3895, 0.4512], ["O", 0.7665, 0.3515, 0.2863], ["O", 0.5435, 0.3145, 0.8989], ["Al", 0.0461, 0.882, 0.7748], ["Al", 0.6442, 0.673, 0.5388], ["O", 0.2188, 0.7778, 0.4812], ["Al", 0.5984, 0.7931, 0.7351], ["O", 0.7393, 0.309, 0.6126], ["Al", 0.2101, 0.441, 0.313], ["O", 0.3868, 0.6589, 0.4539], ["O", 0.4848, 0.061, 0.8067], ["O", 0.5824, 0.1638, 0.3786], ["O", 0.9326, 0.7923, 0.2367], ["O", 0.6419, 0.3648, 0.809], ["O", 0.0686, 0.7286, 0.628], ["La", 0.0563, 0.7951, 0.526], ["O", 0.3699, 0.3271, 0.2259], ["O", 0.56, 0.6731, 0.5961], ["O", 0.7681, 0.0468, 0.8419], ["O", 0.278, 0.7675, 0.3901], ["O", 0.4011, 0.3622, 0.414], ["O", 0.4366, 0.6649, 0.758], ["O", 0.8732, 0.5014, 0.8793], ["O", 0.3385, 0.7443, 0.6326], ["O", 0.0909, 0.7796, 0.3144], ["La", 0.4181, 0.1435, 0.4457], ["Al", 0.1251, 0.1508, 0.6116], ["O", 0.1879, 0.4535, 0.3775], ["O", 0.8023, 0.1098, 0.4972], ["O", 0.5642, 0.4241, 0.6464], ["Al", 0.8561, 0.9914, 0.799], ["O", 0.5603, 0.9098, 0.566], ["La", 0.6218, 0.4115, 0.2338], ["La", 0.3949, 0.1951, 0.8203], ["Al", 0.2399, 0.8745, 0.3535], ["O", 0.2769, 0.9309, 0.573], ["Al", 0.2267, 0.3282, 0.4017], ["Al", 0.3688, 0.8057, 0.4478], ["O", 0.4192, 0.3752, 0.7559], ["O", 0.2513, 0.307, 0.3237], ["O", 0.0662, 0.44, 0.2844], ["O", 0.6588, 0.6417, 0.4133], ["Al", 0.9992, 0.6712, 0.6892], ["La", 0.2341, 0.7169, 0.259], ["O", 0.9443, 0.8801, 0.445], ["O", 0.6382, 0.6922, 0.6905], ["La", 0.6709, 0.408, 0.3581], ["La", 0.0411, 0.1456, 0.5039], ["Al", 0.3112, 0.2197, 0.283], ["La", 0.7141, 0.5894, 0.7646], ["La", 0.5798, 0.0771, 0.2836], ["O", 0.3462, 0.4831, 0.6717], ["La", 0.1505, 0.4832, 0.6248], ["O", 0.9875, 0.3357, 0.6875], ["Al", 0.5494, 0.486, 0.4465], ["O", 0.6075, 0.2335, 0.7024], ["O", 0.1173, 0.6218, 0.7132], ["Al", 0.6959, 0.3828, 0.6627], ["La", 0.7163, 0.1959, 0.78], ["Al", 0.8238, 0.9918, 0.3316], ["O", 0.9809, 0.8166, 0.7113], ["O", 0.0924, 0.1324, 0.6762], ["O", 0.0837, 0.1566, 0.4126], ["O", 0.1062, 0.2813, 0.5819], ["O", 0.8825, 0.1195, 0.7545], ["O", 0.2976, 0.1815, 0.6069], ["O", 0.5285, 0.962, 0.461], ["O", 0.3499, 0.9725, 0.6756], ["Al", 0.0535, 0.9905, 0.3951], ["Al", 0.0415, 0.8953, 0.286], ["Al", 0.344, 0.4845, 0.7414], ["O", 0.3454, 0.6013, 0.289], ["O", 0.4371, 0.8758, 0.2154], ["O", 0.7478, 0.9292, 0.3933], ["Al", 0.5202, 0.5554, 0.6497], ["O", 0.5896, 0.1894, 0.2056], ["Al", 0.0528, 0.4506, 0.7414], ["O", 0.2238, 0.0819, 0.5031], ["O", 0.6771, 0.5933, 0.8583], ["O", 0.9582, 0.7038, 0.7983], ["O", 0.2315, 0.9903, 0.7685], ["Al", 0.3337, 0.104, 0.5556], ["O", 0.7886, 0.6606, 0.5554], ["H", 0.4996, 0.8515, 0.1988], ["H", 0.5136, 0.1111, 0.1885], ["H", 0.9176, 0.8419, 0.2101], ["H", 0.3039, 0.3121, 0.1998], ["H", 0.5128, 0.3408, 0.9285], ["H", 0.2081, 0.5939, 0.8277], ["H", 0.7044, 0.9857, 0.8669], ["H", 0.7477, 0.6839, 0.8703]]}, "definitions": "The barrier for holes is the channel's valence edge less the insulator's, and that for electrons is the insulator's conduction edge less the channel's. By our own rule, the glass's valence edge passes over one filled level for every 20 anions, which in oxides usually puts it 0.2 to 0.7 eV under the highest, and with nitrogen can put it further. Its conduction edge passes over up to as many empty levels that are spread over fewer than ten atoms.", "run_times": ["r²SCAN and HSE06 on the channel in our DFT code, 2 runs (3 to 12 atoms): 8 to 30 s each on 16 vCPUs (AMD EPYC, Intel Xeon).", "melt, quench and vibrations of the glass with PET-MAD, 6 runs (105 atoms): 1,071 to 1,302 s each on 4 vCPUs (Intel Xeon).", "r²SCAN relaxation of the glass in our DFT code, 6 runs (105 atoms): 210 to 512 s each on 16 vCPUs (AMD EPYC, Intel Xeon).", "levels of the glass in our DFT code, once with HSE06 and twice with dielectric-dependent PBE0, 6 runs (105 atoms): 208 to 375 s each on 16 vCPUs (AMD EPYC).", "melt and quench of the film with PET-MAD, 16 runs (132 atoms): 715 to 2,757 s each on 4 vCPUs (AMD EPYC, Intel Xeon).", "relaxation of the sheet on the film with PET-MAD and D3, 16 runs (168 atoms): 293 to 1,116 s each on 4 vCPUs (AMD EPYC, Intel Xeon).", "r²SCAN+rVV10 relaxation of the stack in our DFT code, 16 runs (168 atoms): 71 to 252 s each on 16 vCPUs (AMD EPYC, Intel Xeon)."]}